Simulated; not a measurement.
{"formula": "Gd2Be2GeO7", "space_group": "P-42_1m", "property": "phonon spectrum", "method": {"name": "harmonic phonons by finite displacements in r²SCAN", "program": "The DFT code for the forces and phonopy 4.13 for the interpolation, with our own scripts for the force constants and sums", "known_error": "In our tests of r²SCAN on magnetic insulators, mostly with a U, the highest optical frequency at Γ, without any longitudinal shift, was typically 1% from the measured one and at worst 35% (17 crystals), and the entropy, which lacks the spins' part, up to 22% too low (4)."}, "notes": ["The force constants are from frozen waves at 8 distinct wavevectors, on a superlattice that is at least 9 Å across.", "Its magnetic state has less symmetry than its space group, as has any distortion that comes with it, which can split modes, and where it makes two kinds of one named point, the softer is listed.", "The LO–TO splitting is from Born charges and ε∞ found by perturbation theory with PBEsol, on the crystal as relaxed in PBEsol, so the longitudinal modes and the highest frequency are less sure than the rest.", "The optical frequencies at Γ are without the shift of the longitudinal modes.", "On a superlattice under 10 Å across the displacements may be off by 5% or more, since it has few of the long waves on which they rest.", "The sums over the modes are given whether or not the crystal survives to each temperature, and leave out anharmonicity, thermal expansion and the spins' part.", "An instability between the calculated wavevectors could be missed, as could a weak one to a uniform strain.", "The Debye temperature is that of a Debye spectrum with the same mean frequency, and can lie far from the usual one, which rests on the sound waves.", "The dispersion's lines are in the reciprocal axes of the conventional cell, and run from Γ up to the wave that doubles the primitive cell. A point with * is interpolated, which is least sure for the lowest branches, and can make a real mode imaginary. At ζ = 0 the longitudinal modes have their shift for that direction. On a superlattice under 10 Å across, a low mode with * can be off by half or more, as one was in our test of HfVGe. The moments make some equivalent directions unlike. Each line is only one of those, and its indices don't say which.", "The remaining notes are on the crystal's structure and ground state.", "The gap in r²SCAN is typically 20 to 30% too narrow, by our tests.", "r²SCAN can choose the wrong magnetic order, or give one to a crystal that really has none."], "caution": "The crystal's structure or ground state is in some doubt; see the notes after the results.", "structure": {"cell": {"a": 7.464, "c": 4.826}, "sites": [["Gd", "4e", 0.1588, 0.6588, 0.4957], ["Be", "4e", 0.3653, 0.8653, 0.0451], ["Ge", "2a", 0, 0, 0], ["O", "2c", 0, 0.5, 0.8203], ["O", "4e", 0.3577, 0.8577, 0.7181], ["O", "8f", 0.08, 0.1719, 0.7889]], "relaxed_in": "r²SCAN", "starting_structure": "a measured one from the Crystallography Open Database"}, "values": {"has_imaginary_modes": false, "highest_frequency_cm-1": 1019, "optical_frequencies_at_gamma_cm-1": [90, 90, 91, 108, 118, 129, 129, 152, 168, 168, 180, 189, 197, 197, 212, 247, 247, 249, 257, 273, 273, 283, 293, 293, 293, 305, 308, 318, 318, 337, 344, 349, 349, 377, 386, 386, 438, 452, 462, 466, 466, 471, 484, 512, 512, 568, 568, 593, 617, 619, 624, 651, 651, 737, 758, 758, 763, 763, 764, 771, 812, 826, 826, 840, 841, 891, 902, 966, 966], "highest_longitudinal_frequency_at_gamma_cm-1": 1003, "frequencies_at_zone_boundary_cm-1": {"X": [68, 68, 78, 78, 101, 101, 106, 106, 126, 126, 168, 168, 182, 182, 189, 189, 198, 198, 225, 225, 266, 266, 278, 278, 282, 282, 296, 296, 301, 301, 338, 338, 355, 355, 369, 369, 380, 380, 412, 412, 436, 436, 469, 469, 486, 486, 516, 516, 587, 587, 607, 607, 625, 625, 660, 660, 754, 754, 760, 760, 765, 765, 819, 819, 824, 824, 843, 843, 897, 897, 975, 975], "Z": [80, 80, 97, 97, 103, 113, 113, 132, 132, 144, 148, 148, 164, 176, 186, 186, 187, 203, 217, 222, 222, 227, 254, 254, 281, 281, 289, 299, 313, 316, 316, 335, 356, 362, 364, 364, 370, 389, 428, 428, 438, 463, 463, 490, 495, 495, 500, 514, 566, 566, 604, 606, 610, 627, 636, 636, 748, 748, 750, 762, 762, 762, 776, 808, 830, 833, 866, 866, 920, 951, 951, 1019], "M": [84, 84, 90, 90, 97, 97, 99, 99, 145, 145, 168, 168, 172, 172, 179, 179, 202, 202, 218, 218, 249, 249, 265, 265, 291, 291, 301, 301, 316, 316, 334, 334, 355, 355, 371, 371, 380, 380, 427, 427, 428, 428, 467, 467, 489, 489, 504, 504, 588, 588, 614, 614, 621, 621, 662, 662, 754, 754, 759, 759, 763, 763, 812, 812, 836, 836, 844, 844, 901, 901, 969, 969], "R": [90, 90, 102, 102, 104, 104, 120, 120, 129, 129, 160, 160, 172, 172, 182, 182, 199, 199, 219, 219, 237, 237, 258, 258, 274, 274, 285, 285, 314, 314, 330, 330, 338, 338, 364, 364, 410, 410, 416, 416, 442, 442, 476, 476, 500, 500, 504, 504, 568, 568, 607, 607, 617, 617, 638, 638, 744, 744, 758, 758, 763, 763, 802, 802, 830, 830, 860, 860, 950, 950, 965, 965], "A": [90, 90, 101, 101, 111, 111, 114, 114, 117, 117, 165, 165, 166, 166, 194, 194, 209, 209, 227, 227, 232, 232, 247, 247, 273, 273, 301, 301, 307, 307, 329, 329, 330, 330, 372, 372, 389, 389, 435, 435, 438, 438, 485, 485, 490, 490, 497, 497, 578, 578, 611, 611, 612, 612, 638, 638, 745, 745, 758, 758, 762, 762, 808, 808, 830, 830, 864, 864, 951, 951, 954, 954]}, "dispersion_cm-1": {"(ζ, 0, 0)": {"ζ = 0": [0, 0, 0, 90, 91, 93, 108, 118, 129, 131, 152, 168, 180, 182, 189, 197, 199, 212, 247, 249, 257, 273, 273, 279, 283, 293, 293, 305, 308, 312, 318, 318, 337, 344, 349, 374, 377, 386, 404, 438, 452, 462, 466, 471, 473, 484, 512, 513, 568, 593, 604, 617, 619, 624, 651, 674, 737, 758, 761, 763, 764, 771, 810, 812, 826, 833, 840, 841, 891, 902, 966, 983], "ζ = 1/4*": [38, 43, 69, 89, 93, 94, 103, 109, 122, 137, 160, 170, 178, 186, 188, 190, 196, 207, 232, 244, 261, 263, 277, 279, 284, 293, 295, 300, 302, 305, 319, 335, 342, 356, 364, 371, 382, 384, 395, 431, 441, 448, 469, 471, 477, 495, 506, 518, 574, 598, 600, 613, 622, 624, 653, 670, 743, 758, 761, 761, 764, 769, 813, 816, 824, 830, 841, 842, 893, 900, 969, 981], "ζ = 1/2": [68, 68, 78, 78, 101, 101, 106, 106, 126, 126, 168, 168, 182, 182, 189, 189, 198, 198, 225, 225, 266, 266, 278, 278, 282, 282, 296, 296, 301, 301, 338, 338, 355, 355, 369, 369, 380, 380, 412, 412, 436, 436, 469, 469, 486, 486, 516, 516, 587, 587, 607, 607, 625, 625, 660, 660, 754, 754, 760, 760, 765, 765, 819, 819, 824, 824, 843, 843, 897, 897, 975, 975]}, "(ζ, ζ, 0)": {"ζ = 0": [0, 0, 0, 90, 91, 93, 108, 118, 129, 131, 152, 168, 180, 182, 189, 197, 199, 212, 247, 249, 257, 273, 273, 279, 283, 293, 293, 305, 308, 312, 318, 318, 337, 344, 349, 374, 377, 386, 404, 438, 452, 462, 466, 471, 473, 484, 512, 513, 568, 593, 604, 617, 619, 624, 651, 674, 737, 758, 761, 763, 764, 771, 810, 812, 826, 833, 840, 841, 891, 902, 966, 983], "ζ = 1/4*": [51, 54, 89, 94, 95, 98, 102, 104, 120, 141, 163, 166, 178, 178, 184, 191, 202, 211, 223, 235, 254, 257, 271, 275, 285, 285, 290, 295, 320, 321, 325, 342, 346, 351, 364, 367, 381, 382, 409, 435, 437, 445, 460, 467, 484, 492, 505, 514, 579, 595, 605, 617, 621, 623, 655, 668, 747, 758, 760, 761, 764, 764, 808, 819, 825, 835, 842, 843, 895, 902, 968, 978], "ζ = 1/2": [84, 84, 90, 90, 97, 97, 99, 99, 145, 145, 168, 168, 172, 172, 179, 179, 202, 202, 218, 218, 249, 249, 265, 265, 291, 291, 301, 301, 316, 316, 334, 334, 355, 355, 371, 371, 380, 380, 427, 427, 428, 428, 467, 467, 489, 489, 504, 504, 588, 588, 614, 614, 621, 621, 662, 662, 754, 754, 759, 759, 763, 763, 812, 812, 836, 836, 844, 844, 901, 901, 969, 969]}, "(0, 0, ζ)": {"ζ = 0": [0, 0, 0, 90, 90, 91, 108, 118, 129, 129, 152, 168, 168, 180, 197, 197, 199, 223, 247, 247, 249, 257, 273, 273, 283, 293, 293, 293, 308, 318, 318, 337, 344, 349, 349, 355, 386, 386, 401, 438, 452, 462, 466, 466, 471, 487, 512, 512, 568, 568, 593, 617, 620, 624, 651, 651, 737, 758, 758, 763, 763, 764, 792, 823, 826, 826, 840, 841, 891, 966, 966, 1003], "ζ = 1/4*": [55, 55, 92, 101, 101, 106, 108, 108, 131, 131, 155, 160, 160, 185, 186, 192, 192, 210, 232, 238, 238, 239, 260, 260, 283, 283, 296, 298, 300, 317, 317, 337, 351, 358, 358, 363, 385, 408, 409, 409, 441, 465, 465, 480, 481, 504, 504, 510, 567, 567, 598, 613, 614, 626, 643, 643, 743, 752, 752, 762, 762, 763, 783, 816, 835, 837, 847, 847, 907, 959, 959, 1011], "ζ = 1/2": [80, 80, 97, 97, 103, 113, 113, 132, 132, 144, 148, 148, 164, 176, 186, 186, 187, 203, 217, 222, 222, 227, 254, 254, 281, 281, 289, 299, 313, 316, 316, 335, 356, 362, 364, 364, 370, 389, 428, 428, 438, 463, 463, 490, 495, 495, 500, 514, 566, 566, 604, 606, 610, 627, 636, 636, 748, 748, 750, 762, 762, 762, 776, 808, 830, 833, 866, 866, 920, 951, 951, 1019]}}, "density_of_states": {"bin_width_cm-1": 100, "percent_of_modes": [6, 17, 16, 13, 12, 5, 8, 9, 8, 5, 0]}, "mean_frequency_cm-1": 437, "mean_frequency_by_element_cm-1": {"Gd": 134, "Be": 681, "Ge": 313, "O": 471}, "debye_temperature_of_the_mean_frequency_K": 838, "widest_gap_cm-1": 63, "branch_groups": [{"branches": 48, "range_cm-1": [0, 519], "kinetic_energy_percent": {"O": 60, "Gd": 25, "Ge": 10}}, {"branches": 6, "range_cm-1": [566, 627], "kinetic_energy_percent": {"O": 56, "Be": 42}}, {"branches": 2, "range_cm-1": [634, 674], "kinetic_energy_percent": {"Be": 62, "O": 35}}, {"branches": 12, "range_cm-1": [737, 866], "kinetic_energy_percent": {"O": 64, "Be": 29}}, {"branches": 4, "range_cm-1": [891, 1019], "kinetic_energy_percent": {"Be": 62, "O": 37}}], "zero_point_energy_meV_per_atom": 81.3, "vibrational_free_energy_meV_per_atom": {"50 K": 81, "100 K": 80, "200 K": 72, "298 K": 58, "600 K": -17, "1000 K": -171}, "vibrational_entropy_J_per_K_mol_atoms": {"50 K": 1.0, "100 K": 3.9, "200 K": 10.6, "298 K": 16.7, "600 K": 30.7, "1000 K": 42.5}, "isochoric_heat_capacity_J_per_K_mol_atoms": {"50 K": 2.4, "100 K": 6.6, "200 K": 13.1, "298 K": 17.2, "600 K": 22.3, "1000 K": 23.9}, "isochoric_specific_heat_at_298_K_J_per_g_K": 0.399, "mean_on_site_force_constant_N_per_m": {"Gd": 214, "Be": 270, "Ge": 628, "O": 256}, "rms_displacement_along_one_axis_at_298_K_Å": {"Gd": 0.064, "Be": 0.071, "Ge": 0.057, "O": 0.075}, "rms_displacement_along_one_axis_at_0_K_Å": {"Gd": 0.031, "Be": 0.057, "Ge": 0.033, "O": 0.054}, "rms_displacement_by_axis_at_298_K_Å": {"Gd": {"c": 0.067, "perpendicular to c": 0.063}, "Be": {"c": 0.068, "perpendicular to c": 0.073}, "Ge": {"c": 0.058, "perpendicular to c": 0.056}, "O": {"c": 0.071, "perpendicular to c": 0.077}}}, "ground_state": {"method": "r²SCAN", "program": "dft", "energy_above_hull_meV_per_atom": 0, "magnetic_order": "antiferromagnetic", "kind_of_order_is_decided_in_this_method": false}, "notes_on_the_results": {"notes": ["The zone's boundary is listed only where a wave doubles the cell. The softest mode there has 71% of its kinetic energy on Gd, 16% on O and 10% on Ge, and moves the atoms mostly along c. Gd moves furthest.", "The forces are those of its calculated antiferromagnetic order at 0 K.", "The remaining notes are on the crystal's structure and ground state.", "The magnetic order is undecided, since the lowest states are too close to rank with confidence."]}, "run_times": {"this_property": ["r²SCAN single point, 167 runs (spin-polarised): from 15 s (24 atoms, 64 k-points) to 70 s (48 atoms, 32 k-points) on 16 vCPUs (AMD EPYC), summing to 2.2 h.", "PBEsol single point (24 atoms, 45 k-points, spin-polarised): 26 s on 4 vCPUs (AMD EPYC).", "PBEsol single point (24 atoms, 144 k-points, spin-polarised): 30 s on 16 vCPUs (AMD EPYC).", "PBEsol relaxation (24 atoms, 45 k-points, spin-polarised, 6 steps): 18 s on 16 vCPUs (AMD EPYC).", "PBEsol single point with band energies, 2 runs (24 atoms, 144 k-points, spin-polarised): 32 s (bands at 5 k-points) and 41 s (bands at 68 k-points) on 16 vCPUs (AMD EPYC).", "PBEsol DFPT permittivity and Born charges with their ground state (24 atoms, 45 k-points, further k-points of its own for the field's response, spin-polarised): 71 s on 16 vCPUs (AMD EPYC).", "phonopy, phonon spectrum and thermal properties from given force constants (24 atoms): 4 s on 4 vCPUs (AMD EPYC).", "phonopy, phonon density of states from given force constants (24 atoms): 2 s on 4 vCPUs (AMD EPYC).", "phonopy, phonon dispersion from given force constants (24 atoms): 2 s on 4 vCPUs (AMD EPYC).", "Together these used 37 vCPU-hours."]}}